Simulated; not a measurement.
{"formula": "Ba3CeMn2O9", "space_group": "P-3m1", "property": "orbital make-up of the electronic states", "method": {"name": "r²SCAN+U (U = 1 eV on Ce and 1.7 eV on Mn), with Löwdin's projections of the states", "program": "dft", "known_error": "We haven't tested it with a U on an f shell, and without a U another choice of orbitals often changes a share by 10 to 60% of itself, and typically moves a centre by 0.1 eV, or by 0.3 for an early metal's d and 0.7 for a metal's p."}, "notes": ["The DFT code projects the states on free atoms' orbitals, made orthogonal by Löwdin's method, and our own script averages over energy, so counts and shares are approximate.", "A shell's centre is the mean energy of the middle 80% of its filled states, over all its element's atoms, and its marks are the means around their 10% and 90% points. Its count includes its share of the bonds, so a formally empty shell has one too.", "What a shell has below the lowest energy that is counted, as in the 2s bands of N, O and F, is left out, so its count can be short.", "Energies are from the valence-band top, and states are counted down to −12 eV, or −17 for Ba 5p. A shell may have gaps between its marks, so its centre is a mean and needn't be a level. Weight in a distant band can pull a mark far out, and the centre too.", "The U lowers the filled states of the shell that it acts on and raises the empty ones, so these figures depend on its size.", "The shares of the highest filled and the lowest empty state are means over any states that are degenerate with them. Those within 0.3 eV can differ, since a flatter band nearby can outweigh that state.", "The rest of the states lies in shells that aren't named, such as most elements' outer s, or in no orbital, as between the atoms. Most metals' empty p shells aren't projected on, so their neighbours' counts and shares take in part of that weight.", "The empty d shell of Ba is projected on for the shares, and not for the counts.", "The d shells of Ba and Ce are wide enough to take in part of the neighbours' states, so their weight in the filled states can be too high.", "These states are calculated without spin–orbit coupling, which would split Ba 5p and Ce 4f.", "The remaining notes are on the crystal's structure and ground state.", "In our tests on oxides, the gap in r²SCAN with a U missed measured ones by 0.5 eV on average, and was about as often too wide as too narrow.", "r²SCAN+U can choose the wrong magnetic order, or give one to a crystal that really has none."], "caution": "The crystal's structure or ground state is in some doubt; see the notes after the results.", "structure": {"cell": {"a": 5.733, "c": 7.106}, "sites": [["Ba", "1a", 0, 0, 0], ["Ba", "2d", "1/3", "2/3", 0.3122], ["Ce", "1b", 0, 0, 0.5], ["Mn", "2d", "1/3", "2/3", 0.8425], ["O", "3e", 0.5, 0, 0], ["O", "6i", 0.1791, 0.8209, 0.6855]], "relaxed_in": "r²SCAN+U (U = 1 eV on Ce and 1.7 eV on Mn)", "starting_structure": "a calculated one from the Alexandria database"}, "values": {"filled_shells": {"Ba 5p": {"electrons_per_atom": 5.9, "centre_eV": -10.33, "lower_mark_eV": -10.7, "upper_mark_eV": -8.8}, "Ce 5d": {"electrons_per_atom": 1.7, "centre_eV": -3.04, "lower_mark_eV": -7.3, "upper_mark_eV": -1.4}, "Ce 4f": {"electrons_per_atom": 0.9, "centre_eV": -1.74, "lower_mark_eV": -3.1, "upper_mark_eV": -0.6}, "Mn 3d": {"electrons_per_atom": 4.8, "centre_eV": -3.8, "lower_mark_eV": -4.8, "upper_mark_eV": -1.1}, "O 2p": {"electrons_per_atom": 5.0, "centre_eV": -1.96, "lower_mark_eV": -4.3, "upper_mark_eV": -0.4}}, "shares_within_0.3_eV_of_the_valence_band_top_percent": {"O 2p": 93, "Ba 5d": 2, "Mn 3d": 2, "Ce 4f": 1, "the rest": 2}, "shares_within_0.3_eV_of_the_conduction_band_bottom_percent": {"Ce 4f": 54, "Mn 3d": 28, "O 2p": 13, "Ce 5d": 1, "the rest": 4}, "shares_of_the_highest_filled_state_percent": {"O 2p": 99, "the rest": 1}, "shares_of_the_lowest_empty_state_percent": {"Ce 4f": 44, "Mn 3d": 37, "O 2p": 14, "Ba 5d": 1, "the rest": 4}}, "ground_state": {"method": "r²SCAN+U", "program": "dft", "energy_above_hull_meV_per_atom": 67, "magnetic_order": "antiferromagnetic"}, "notes_on_the_results": {"notes": ["The highest energy at which Ba 5p holds most of the states is −9.86 eV, and the next band begins 4.85 eV above that.", "The remaining notes are on the crystal's structure and ground state.", "Another structure of this formula, one built by analogy with a form of Ba₃ErMn₂O₉, in space group P6_3/mmc, lies 66 meV per atom below the crystal."]}, "run_times": {"this_property": ["r²SCAN+U single point with density of states, 2 runs (15 atoms, 100 k-points, 968-point k-mesh for the density of states, spin-polarised): 30 s to 1.7 min each on 16 vCPUs.", "Of these, the runs added for the analysis of the shells (methods run: r²SCAN+U) used 28 vCPU-minutes.", "Of these, the runs added for the analysis of the band edges (methods run: r²SCAN+U) used 8.0 vCPU-minutes.", "A calculation may also rest on runs that weren't added for it."]}}